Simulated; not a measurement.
{"formula": "PtSc6O12", "space_group": "R-3", "property": "magnetic moments under pressure", "method": {"name": "r²SCAN, from cells of slightly less and more volume with the shape and atoms relaxed, at 0 K", "program": "dft", "known_error": "In our tests of r²SCAN on three strongly magnetic metals, the net moment's fall with pressure was within 12% of the measured one in two of them, but three times too small in YFe₂, and in 29 crystals whose d ln m/d ln V was 1 or more, another meta-GGA found no magnetic order in half, and typically differed by a factor of two in the rest."}, "notes": ["The remaining notes are on the crystal's structure and ground state.", "The ground state's two gaps alone don't show whether spin–orbit coupling has inverted the bands.", "Without a U, r²SCAN can turn an insulating oxide or halide with moments into a metal.", "r²SCAN can give a metal moments that are too large, or that the real one lacks, and can choose the wrong order."], "caution": "Some of these results are doubtful; see the notes after them.", "values": {"log_moment_slope_with_log_volume": 0.1, "hydrostatic_bulk_modulus_GPa": 172}, "structure": {"cell": {"a": 9.249, "c": 8.728}, "sites": [["Pt", "3a", 0, 0, 0], ["Sc", "18f", 0.0341, 0.2491, 0.6408], ["O", "18f", 0.0268, 0.1909, 0.8818], ["O", "18f", 0.0256, 0.2174, 0.3954]], "relaxed_in": "r²SCAN", "starting_structure": "a calculated one from the Alexandria database"}, "ground_state": {"method": "r²SCAN", "program": "dft", "energy_above_hull_meV_per_atom": 73, "magnetic_order": "ferromagnetic"}, "notes_on_the_results": {"notes": ["With 2% less and more volume (steps of 0.02 in ln V), and the shape and atoms relaxed, in the same magnetic order, the pressure changes by +3.59 and −3.29 GPa, which is a bulk modulus of 172 GPa. Each 1% of volume changes a by 0.35% and c by 0.31%.", "The integral of the spin density's size, which is 0.11 μB per atom, changes by −0.19% when squeezed and by +0.21% when stretched, so d ln m/d ln V is 0.10. The net moment doesn't change.", "Spin–orbit coupling may invert the bands, and these values, which leave it out, could then be far off.", "The remaining notes are on the crystal's structure and ground state.", "The moments vanish in a run with spin–orbit coupling, so the magnetic order that is given may exist only without it."]}, "run_times": {"this_property": ["r²SCAN relaxation in a fixed cell, 5 runs (19 atoms, 8×8×8 k-mesh, spin-polarised): from 29 s (1 step) to 53 s (3 steps) on 16 vCPUs, summing to 3.4 min."]}}